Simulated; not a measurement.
{"material": "ZnO with Na on 8.33% of the cation sites and Y on 8.33% of the cation sites, stress-free", "wanted": "its permittivity, stiffness and piezoelectric constants", "series": ["ZnO with 4 Na on cation sites and 4 X on cation sites, in a cell of 48 formula units, stress-free: the element X changes", "ZnO with n Na on cation sites and n Y on cation sites, in a cell of 48 formula units, stress-free: the number n changes"], "method": "Plane-wave PAW DFT in our DFT code, at 0 K, in a neutral periodic cell of 48 formula units, Zn40Na4Y4O48, with a smooth cutoff centred at 570 eV (510 in HSE06). Structures were searched with the learned potential PET-MAD, and relaxed on the forces of r²SCAN+rVV10. The cations are in one fixed quasi-random arrangement. The cell's a and c are relaxed, and it keeps its hexagonal shape. Values in r²SCAN, PBEsol, LDA and HSE06 are each relaxed again in that functional, on its own lattice. Gaps are between the last filled and the first empty level on four k-points that include Γ, after a search for lower electronic states. Optical permittivities and Born charges are by perturbation theory, on k-points that our DFT code refines. The ions' harmonic response, the stiffness and the Berry phases are by finite differences on a shifted 2×2×2 k-mesh, and in HSE06 on those four points.", "definitions": "Permittivities are relative and at fixed strain, stiffnesses are at fixed field, and piezoelectric constants are the proper ones. All are those of one domain, with no part from moving walls, hopping defects or a change of phase. Axis 3 is c, from a cation to the anion that it bonds along c, and the tensors are averaged about it. d33f = e33/C33 and e31f = e31 − e33·C13/C33 are a clamped film's, kt² = e33²/(e33² + ε₀·ε33·C33), and the sound speed is the longitudinal one at open circuit. The effective polar frequency is that at which one vibration with all the Born charges' strength would give the ions' part of the permittivity. The shifts are means along axis 3, for a field or a strain along it, and linearity is tested only there. Coordinations are Hoppe's effective ones.", "known_errors": ["Mean errors of r²SCAN+rVV10 against measurements at room temperature, with marks that were set beforehand: undoped wurtzites' stiffness, 5% on 15 values (mark 10%); undoped wurtzites' piezoelectric constants, 17% on 6 values (mark 20%); undoped wurtzites' static permittivity, 8% on 5 values (mark 15%); d33 in wurtzite alloys other than AlScN, 57% on 4 values (mark 30%), which misses; their gain in d33, 37% on 6 changes with doping (mark 50%); wurtzites' optical permittivity, 12% on 11 values (mark 10%) and 37% on 5 changes with doping (mark 50%), which misses.", "For ZnO and its alloys alone, the sizes were off by these amounts: static permittivity +12 to +18% (2 values); constants e +9 to +43% (3 values); constants d +71 to +122% (2 values); stiffness −19 to +14% (5 values); optical permittivity +13 to +20% (7 values).", "Most alloys' measured values are films' or resonators', and laboratories differ by up to about half, so that error may not all be the method's. Strained films, GaN's piezoelectric constants and hosts other than AlN, GaN and ZnO weren't checked against measurements.", "Against denser k-meshes, in three alloys, the semilocal permittivities, stiffnesses and e33 moved by 0.2% at most, and the shears' e by under 2%.", "In 8 polar cells VASP, along our DFT code's patterns of shifts, differed on average by 12.6% in the ions' part of ε33, 1.2% in e33 and 0.3% in C33.", "In 12 nitride alloys, the standard deviation between two or three quasi-random arrangements was 0 to 8% in e33, 1 to 12% in d33f and 0 to 5% in ε33."], "phases": {"wurtzite": {"static_permittivity_33": {"r²SCAN+rVV10": 11.32, "r²SCAN": 11.62, "PBEsol": 12.26, "LDA": 11.54, "HSE06": 11.49}, "static_permittivity_11": {"r²SCAN+rVV10": 9.14, "r²SCAN": 9.08, "PBEsol": 9.94, "LDA": 9.62, "HSE06": 8.45}, "optical_permittivity_33": {"r²SCAN+rVV10": 4.16, "r²SCAN": 4.12, "PBEsol": 4.79, "LDA": 4.67, "HSE06": 3.64}, "optical_permittivity_11": {"r²SCAN+rVV10": 4.14, "r²SCAN": 4.09, "PBEsol": 4.75, "LDA": 4.64, "HSE06": 3.6}, "e33_C_per_m2": {"r²SCAN+rVV10": 1.6, "r²SCAN": 1.54, "PBEsol": 1.5, "LDA": 1.58, "HSE06": 1.44}, "e31_C_per_m2": {"r²SCAN+rVV10": -0.75, "r²SCAN": -0.71, "PBEsol": -0.68, "LDA": -0.75, "HSE06": -0.67}, "e15_C_per_m2": {"r²SCAN+rVV10": -0.56, "r²SCAN": -0.5, "PBEsol": -0.49, "LDA": -0.58, "HSE06": -0.42}, "d33_pm_per_V": {"r²SCAN+rVV10": 25.3, "r²SCAN": 22.8, "PBEsol": 22.0, "LDA": 22.4, "HSE06": 19.5}, "d31_pm_per_V": {"r²SCAN+rVV10": -11.7, "r²SCAN": -10.3, "PBEsol": -10.0, "LDA": -10.5, "HSE06": -8.6}, "d15_pm_per_V": {"r²SCAN+rVV10": -17.6, "r²SCAN": -14.7, "PBEsol": -15.4, "LDA": -18.2, "HSE06": -11.0}, "d33f_pm_per_V": {"r²SCAN+rVV10": 10.13, "r²SCAN": 9.81, "PBEsol": 9.69, "LDA": 9.27, "HSE06": 9.21}, "e31f_C_per_m2": {"r²SCAN+rVV10": -1.79, "r²SCAN": -1.68, "PBEsol": -1.6, "LDA": -1.73, "HSE06": -1.52}, "thickness_coupling_kt2_percent": {"r²SCAN+rVV10": 13.9, "r²SCAN": 12.8, "PBEsol": 11.8, "LDA": 12.5, "HSE06": 11.6}, "C33_GPa": {"r²SCAN+rVV10": 158, "r²SCAN": 157, "PBEsol": 155, "LDA": 170, "HSE06": 157}, "C11_GPa": {"r²SCAN+rVV10": 173, "r²SCAN": 176, "PBEsol": 171, "LDA": 181, "HSE06": 181}, "C12_GPa": {"r²SCAN+rVV10": 113, "r²SCAN": 111, "PBEsol": 108, "LDA": 117, "HSE06": 106}, "C13_GPa": {"r²SCAN+rVV10": 103, "r²SCAN": 99, "PBEsol": 96, "LDA": 106, "HSE06": 93}, "C44_GPa": {"r²SCAN+rVV10": 32, "r²SCAN": 34, "PBEsol": 32, "LDA": 32, "HSE06": 38}, "sound_speed_along_c_km_per_s": {"r²SCAN+rVV10": 5.85, "r²SCAN": 5.83, "PBEsol": 5.73, "LDA": 5.92, "HSE06": 5.8}, "gap_eV": {"r²SCAN+rVV10": 1.34, "r²SCAN": 1.38, "PBEsol": 0.87, "LDA": 0.95, "HSE06": 2.59}, "lattice_constants_A": {"r²SCAN+rVV10": [3.311, 5.195], "r²SCAN": [3.321, 5.216], "PBEsol": [3.313, 5.221], "LDA": [3.269, 5.156], "HSE06": [3.333, 5.235]}, "what_explains_them_in_r²SCAN+rVV10": {"c_over_a": 1.569, "mean_u": 0.3898, "least_and_most_buckling_of_a_column_A": [0.29, 0.67], "volume_per_cation_site_A3": 24.66, "density_g_per_cm3": 5.374, "by_element": {"Zn": {"coordination": 3.9, "bond_A": 1.97, "bader_charge_e": 1.28, "born_charge_11_33_e": [2.06, 2.09], "shift_against_O_pm_per_MV_per_cm": 0.42, "shift_against_O_pm_per_percent_of_strain": 1.36}, "Na": {"coordination": 4.0, "bond_A": 2.221, "bader_charge_e": 0.86, "born_charge_11_33_e": [1.01, 1.08], "shift_against_O_pm_per_MV_per_cm": 0.42, "shift_against_O_pm_per_percent_of_strain": 2.46}, "Y": {"coordination": 4.2, "bond_A": 2.154, "bader_charge_e": 2.15, "born_charge_11_33_e": [3.41, 3.61], "shift_against_O_pm_per_MV_per_cm": 0.74, "shift_against_O_pm_per_percent_of_strain": 2.45}, "O": {"coordination": 3.8, "bond_A": 1.992, "bader_charge_e": -1.32, "born_charge_11_33_e": [-2.09, -2.13]}}, "largest_shear_stress_that_the_held_shape_leaves_GPa": 0.5, "effective_polar_frequency_11_33_per_cm": [372, 317], "ions'_part_of_the_permittivity_33": {"linear": 7.16, "between fields of ±1 MV/cm": 7.18}, "with_the_ions_clamped": {"e33_C_per_m2": -0.57, "C33_GPa": 273}, "ions'_part_of_e33_C_per_m2": {"linear": 2.17, "between strains of ±0.5%": 2.17}}}}, "changes": {"from": "ZnO, stress-free", "the wurtzite phase's static permittivity along c": {"r²SCAN+rVV10": 1.8, "r²SCAN": 1.97, "PBEsol": 1.4, "LDA": 1.43, "HSE06": 2.45, "methods_agree_on_the_sign": "yes"}, "the wurtzite phase's e33, in C/m²": {"r²SCAN+rVV10": 0.27, "r²SCAN": 0.28, "PBEsol": 0.25, "LDA": 0.26, "HSE06": 0.28, "methods_agree_on_the_sign": "yes"}, "the wurtzite phase's d33 with its plane clamped, in pm/V": {"r²SCAN+rVV10": 4.18, "r²SCAN": 4.1, "PBEsol": 3.94, "LDA": 3.76, "HSE06": 3.91, "methods_agree_on_the_sign": "yes"}, "the wurtzite phase's thickness coupling kt², in %": {"r²SCAN+rVV10": 5.3, "r²SCAN": 5.0, "PBEsol": 4.9, "LDA": 5.0, "HSE06": 4.5, "methods_agree_on_the_sign": "yes"}, "the wurtzite phase's C33, in GPa": {"r²SCAN+rVV10": -65, "r²SCAN": -64, "PBEsol": -62, "LDA": -69, "HSE06": -62, "methods_agree_on_the_sign": "yes"}}, "r²SCAN+rVV10_structure_of_the_wurtzite_phase": {"cell_A": [[9.933, 0.0, 0.0], [0.0, 11.47, 0.0], [0.0, 0.0, 10.389]], "fractional_positions": {"Zn": "0.9997 0.0014 0.9951; 0.1659 0.2443 0.9952; 0.0024 0.1618 0.2534; 0.1631 0.4045 0.2503; 0.9990 0.9957 0.5005; 0.1599 0.2429 0.5050; 0.9986 0.1640 0.7481; 0.1660 0.4095 0.7531; 0.0105 0.5053 0.9941; 0.1533 0.7608 0.9895; 0.9994 0.6772 0.2595; 0.1625 0.9311 0.2499; 0.9927 0.4991 0.5150; 0.1626 0.7573 0.5065; 0.0000 0.6661 0.7472; 0.1654 0.9204 0.7458; 0.3314 0.0024 0.9946; 0.5014 0.2468 0.9994; 0.3321 0.1732 0.2472; 0.5092 0.4029 0.2455; 0.5084 0.2416 0.4994; 0.3345 0.1619 0.7479; 0.3306 0.4891 0.0038; 0.4961 0.7551 0.9855; 0.4972 0.9353 0.2500; 0.4982 0.7555 0.5174; 0.4967 0.9210 0.7473; 0.8330 0.2416 0.9925; 0.6681 0.1553 0.2524; 0.6705 0.9934 0.5005; 0.8334 0.2452 0.5080; 0.6653 0.1632 0.7459; 0.8368 0.4130 0.7666; 0.6626 0.5028 0.9925; 0.8390 0.7539 0.9910; 0.8404 0.9264 0.2500; 0.6778 0.4957 0.5225; 0.8380 0.7516 0.5129; 0.6699 0.6698 0.7540; 0.8356 0.9178 0.7496", "Na": "0.3371 0.0081 0.4907; 0.5037 0.4062 0.7617; 0.3274 0.6656 0.7673; 0.6658 0.0010 0.9898", "Y": "0.3159 0.6736 0.2218; 0.3348 0.4866 0.4896; 0.8419 0.4137 0.2362; 0.6659 0.6895 0.2584", "O": "0.9992 0.0057 0.1861; 0.1599 0.2474 0.1869; 0.9963 0.1633 0.4429; 0.1410 0.4089 0.4394; 0.9976 0.0028 0.6890; 0.1642 0.2455 0.6947; 0.0002 0.1673 0.9393; 0.1671 0.4126 0.9470; 0.0210 0.5143 0.1901; 0.1406 0.7702 0.1838; 0.9974 0.6612 0.4466; 0.1518 0.9109 0.4333; 0.9993 0.4963 0.7037; 0.1504 0.7581 0.6905; 0.0004 0.6650 0.9390; 0.1654 0.9215 0.9401; 0.3296 0.0080 0.1920; 0.5076 0.2417 0.1928; 0.3316 0.2015 0.4308; 0.5293 0.4103 0.4394; 0.3297 0.9990 0.7019; 0.4993 0.2297 0.6830; 0.3336 0.1697 0.9436; 0.4987 0.4175 0.9764; 0.3352 0.4842 0.2225; 0.4930 0.7707 0.1828; 0.3333 0.6738 0.4381; 0.5202 0.9030 0.4330; 0.3194 0.4884 0.6869; 0.5122 0.7543 0.7002; 0.3229 0.6605 0.9950; 0.4804 0.9113 0.9351; 0.6711 0.9950 0.2023; 0.8343 0.2348 0.1879; 0.6745 0.1609 0.4431; 0.8355 0.4128 0.4451; 0.6703 0.9975 0.6916; 0.8350 0.2527 0.6970; 0.6661 0.1863 0.9313; 0.8378 0.4193 0.9702; 0.6603 0.5093 0.1953; 0.8466 0.7591 0.1862; 0.6700 0.6618 0.4616; 0.8361 0.9095 0.4408; 0.6867 0.5057 0.7077; 0.8353 0.7505 0.6988; 0.6664 0.6698 0.9544; 0.8509 0.9106 0.9349"}}, "run_times": ["one phase's search with PET-MAD, and its r²SCAN+rVV10 relaxations in our DFT code, 2 runs (96 atoms): 146 to 189 s each on 4 vCPUs (AMD EPYC).", "r²SCAN+rVV10 relaxations and responses to fields and strains, for 1 phase, in our DFT code (96 atoms): 5,901 s on 16 vCPUs (Intel Xeon).", "the phases relaxed again in r²SCAN, in our DFT code, with steps from PET-MAD (96 atoms): 79 s on 8 vCPUs (Intel Xeon).", "r²SCAN relaxations and responses to fields and strains, for 1 phase, in our DFT code (96 atoms): 6,231 s on 16 vCPUs (Intel Xeon).", "the phases relaxed again in PBEsol, in our DFT code, with steps from PET-MAD (96 atoms): 39 s on 8 vCPUs (Intel Xeon).", "PBEsol relaxations and responses to fields and strains, for 1 phase, in our DFT code (96 atoms): 4,499 s on 16 vCPUs (Intel Xeon).", "the phases relaxed again in LDA, in our DFT code, with steps from PET-MAD (96 atoms): 62 s on 8 vCPUs (Intel Xeon).", "LDA relaxations and responses to fields and strains, for 1 phase, in our DFT code (96 atoms): 5,057 s on 16 vCPUs (Intel Xeon).", "HSE06 relaxations and responses to fields and strains, for 1 phase, in our DFT code (96 atoms): 15,558 s on 16 vCPUs (Intel Xeon)."]}